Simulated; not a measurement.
{"formula": "Hf4Ni2AsP", "space_group": "Pm", "property": "electric field gradients and quadrupole couplings", "method": {"name": "r²SCAN", "program": "our DFT code", "known_error": "In our tests on 74 crystals, 83 quadrupole couplings of various elements lay typically 10% from the measured ones, and within 25% four times in five, though small ones can be far off."}, "notes": ["The gradients are for atoms at rest. Vzz is the tensor's principal value of largest size. A coupling is the size of eQVzz/h, for the isotope's tabulated quadrupole moment Q (Stone, IAEA, INDC(NDS)-0833, 2021). A site's number counts its element's sites in the structure's order.", "Spin–orbit coupling is left out, which can move the gradients at and beside Hf. In our tests it moved some heavy elements' by next to nothing, and Bi's in Bi₂Se₃ by over half."], "caution": "Some of these results are doubtful; see the notes after them.", "values": {"sites": {"Hf1": {"Vzz_1e21_V_per_m2": 7.38, "asymmetry": 0.87, "isotope": "177Hf", "quadrupole_coupling_size_MHz": 601, "highest_NQR_line_MHz": 118}, "Hf2": {"Vzz_1e21_V_per_m2": 6.01, "asymmetry": 0.9, "isotope": "177Hf", "quadrupole_coupling_size_MHz": 490, "highest_NQR_line_MHz": 95.9}, "Hf3": {"Vzz_1e21_V_per_m2": -5.93, "asymmetry": 0.26, "isotope": "177Hf", "quadrupole_coupling_size_MHz": 483, "highest_NQR_line_MHz": 103}, "Hf4": {"Vzz_1e21_V_per_m2": -9.7, "asymmetry": 0.45, "isotope": "177Hf", "quadrupole_coupling_size_MHz": 791, "highest_NQR_line_MHz": 166}, "Ni1": {"Vzz_1e21_V_per_m2": -3.7, "asymmetry": 0.41, "isotope": "61Ni", "quadrupole_coupling_size_MHz": 14.5, "highest_NQR_line_MHz": 7.45}, "Ni2": {"Vzz_1e21_V_per_m2": -4.55, "asymmetry": 0.1, "isotope": "61Ni", "quadrupole_coupling_size_MHz": 17.8, "highest_NQR_line_MHz": 8.92}, "As": {"Vzz_1e21_V_per_m2": 2.32, "asymmetry": 0.39, "Vzz_axis": "at 53° to its shortest bond (to Ni)", "isotope": "75As", "quadrupole_coupling_size_MHz": 17.4, "highest_NQR_line_MHz": 8.93}, "P": {"Vzz_1e21_V_per_m2": 0.98, "asymmetry": 0.24}}}, "structure": {"cell": {"a": 5.204, "b": 3.611, "c": 7.476, "beta": 109.44}, "sites": [["Hf", "1a", 0, 0, 0], ["Hf", "1a", 0.4937, 0, 0.503], ["Hf", "1b", 0.0727, 0.5, 0.6577], ["Hf", "1b", 0.5492, 0.5, 0.1369], ["Ni", "1a", 0.4291, 0, 0.8655], ["Ni", "1b", 0.1486, 0.5, 0.2781], ["As", "1a", 0.9171, 0, 0.365], ["P", "1b", 0.6411, 0.5, 0.7836]], "relaxed_in": "r²SCAN", "starting_structure": "a calculated one from the Open Quantum Materials Database"}, "ground_state": {"method": "r²SCAN", "program": "our DFT code", "energy_above_hull_meV_per_atom": 3, "magnetic_order": "none"}, "notes_on_the_results": {"notes": ["By Löwdin's projections, As's p orbital along the axis of Vzz holds 1.29 electrons, and the two across it 1.31 each on average. These counts move charge from anions to cations, so they compare only between sites with like neighbours, and to about 0.03 electron. In our tests an imbalance of under 0.2 electron followed the gradient poorly.", "The gradient at Ni1 and Ni2 is less sure than the known error says. In our repeats of gradients over 0.3 × 10²¹ V/m² that passed our other checks, our DFT code's and VASP's sizes differed by over a quarter at 17 of 48 sites of Ni and 12 of 44 of Ir, against 4% of all others.", "At Hf1, Hf2, Hf3, Hf4, Ni1, Ni2 and P, a coarser mesh of k-points may change the gradient by up to a quarter, or by 0.04 × 10²¹ V/m² where it is small.", "Where the asymmetry is near 1, Vzz's sign and axis say little."]}, "run_times": {"this_property": ["Our DFT code, r²SCAN single point with electric field gradients, 2 runs (8 atoms): 61 s (1,386 k-points) and 85 s (3,024 k-points) on 16 vCPUs (AMD EPYC).", "Our DFT code, r²SCAN single point (8 atoms, 672 k-points): 40 s on 16 vCPUs (AMD EPYC).", "Together these used 50 vCPU-minutes."]}}